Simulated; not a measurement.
{"formula": "AgAlS2", "space_group": "I-42d", "property": "relaxed structure and ground state", "method": {"name": "r²SCAN", "program": "dft", "in_general": "The crystal is relaxed with density functional theory in a plane-wave PAW code, using r²SCAN, a meta-GGA functional, with spin. DFT starts from a learned potential's guess (PET-MAD or PET-OMat) where that lies near the starting structure, and from the starting structure too where the guess goes far. A few collinear magnetic orders are tried wherever a moment survives, and the relaxation keeps the starting symmetry unless such an order lowers it. All this is at 0 K, for perfectly ordered crystals, without zero-point energy, spin–orbit coupling, a Hubbard U or long-range dispersion forces."}, "values": {"volume_Å3_per_atom": 21.24, "density_g_per_cm3": 3.89, "formation_energy_eV_per_atom": -0.913, "cohesive_energy_eV_per_atom": 4.01, "band_gap_eV": 2.5, "least_direct_gap_eV": 2.52, "magnetic_order": "none"}, "structure": {"cell": {"a": 5.732, "c": 10.34}, "sites": [["Ag", "4a", 0, 0, 0], ["Al", "4b", 0, 0, 0.5], ["S", "8d", 0.2953, 0.25, 0.125]], "relaxed_in": "r²SCAN", "starting_structure": "a measured one from the Crystallography Open Database", "before_relaxation": {"space_group": "I-42d", "cell": {"a": 5.695, "c": 10.26}, "sites": [["Ag", "4a", 0, 0, 0], ["Al", "4b", 0, 0, 0.5], ["S", "8d", 0.3, 0.25, 0.125]]}}, "measured": ["Measured at an unlisted temperature: a = 5.695 Å and c = 10.260 Å (Hahn et al., Zeitschrift für anorganische und allgemeine Chemie, 1953; COD 1509153). The relaxed volume is 2.1% larger. In the measured cell, the relaxed fractional coordinates put every atom within 0.03 Å of its measured place."], "notes_on_the_results": {"notes": ["Relaxed AgAlS₂: space group I-42d, 8 atoms in the primitive cell, 21.24 Å³ per atom, 3.89 g/cm³", "Neighbours: Ag has 4 S at 2.57 Å [AgS₄ tetrahedron, angles 105 to 120°]. Al has 4 S at 2.26 Å [AlS₄ tetrahedron]. S has 2 Al at 2.26 Å (117° apart) and 2 Ag at 2.57 Å. The shortest Ag–Ag distance is 3.86 Å, Ag–Al 3.86 Å and Al–Al 3.86 Å.", "Formation energy: −0.913 eV per atom, from fcc Ag (space group Fm-3m), fcc Al (space group Fm-3m) and orthorhombic S₈ (space group Fddd).", "Magnetism: no moments survive from a start with parallel spins.", "Band gap (r²SCAN): 2.50 eV, indirect, from a point near k = (0.57, 0, 0) to Γ. The least direct gap is 2.52 eV, at Γ. Here k is in the reciprocal axes of the conventional cell."]}, "run_times": {"this_calculation": ["r²SCAN single point, 2 runs (8 atoms): 5 s (245 k-points) and 6 s (75 k-points, spin-polarised) on 4 vCPUs (AMD EPYC).", "r²SCAN relaxation (8 atoms, 75 k-points, 4 steps): 5 s on 4 vCPUs (AMD EPYC).", "r²SCAN single point with band energies, 2 runs (8 atoms, 75 k-points): 5 s (bands at 39 k-points) and 5 s (bands at 30 k-points) on 4 vCPUs (AMD EPYC).", "Together these used 1.7 vCPU-minutes."]}}